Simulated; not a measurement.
{"material": "amorphous Y₀.₇La₀.₃O₀.₉₁N₀.₃₉ on GaN", "family": "amorphous insulators on GaN and silicon carbide", "design": {"channel": "GaN", "host": "Y", "guest": "La", "share": 0.3, "nitrogen": 0.3}, "what": "one cell of amorphous Y₀.₇La₀.₃O₀.₉₁N₀.₃₉", "formula": "La13Y30N17O39", "method": "Quenched from the melt with the learned potential PET-MAD, which also gave the vibrations, and relaxed with its cell in r²SCAN (our DFT code). The gap with vibrations is from one snapshot, so its difference from the gap at rest is noisy. A gap is at Γ. It passes over one filled level for every 20 anions, and up to as many empty ones that are spread over fewer than ten atoms. The optical permittivity is from r²SCAN in VASP.", "check_against_measurements": {"summary": "Barriers for holes were compared with 18 photoemission values from three groups, mostly of simple oxides on GaN. A change of insulator within one group's values was 0.63 eV off, against 1.03 eV for predicting no change, but among the metal oxides alone it was hardly better than predicting no change. Barriers for electrons failed the same check (1.6 eV off, no better than no change), and oxynitrides, the interface's own dipole and the other properties are unchecked.", "properties": {"barrier for holes": {"bar": "missed, with an error in a change of 0.63 eV, where 0.5 was allowed and predicting no change gives 1.03", "least_change_taken_as_resolved": "0.65 eV"}}, "failed": {"barrier for electrons": "an error in a change of 1.63 eV, against a bar of 0.50 and 1.60 for predicting no change"}}, "known_limit": "Against 12 measured cases on GaN and SiC, ten of this method's conduction edges were within about 0.8 eV, as often high as low. MgO's was about 3 eV too low, and that of an oxide of Al and Ti 1.5 eV too high. So a change in the barrier for electrons between insulators was no better than predicting none.", "caveats": ["By our own rule, a cell is partly crystallised if its cations' strongest Bragg peak is over half a perfect crystal's. Glassy ones have 0.15 to 0.4 of it, and some lie between.", "The hybrid's gaps of these glasses can miss those of real films by about 2 eV either way. Silica's is 9.9 eV against a measured 8.9 (Afanas'ev and Stesmans, 2000), and MgO's barriers on GaN are 2.3 eV for holes and 0.1 for electrons, against a measured 1.2 and 2.8 (Supardan and colleagues, 2019)."], "quench_ps": 13.8, "partly_crystallised": false, "density_g_cm3": 5.094, "optical_permittivity_zz": 4.724, "gap_ev": {"r2scan": 2.144, "hse06": 2.81, "dielectric_dependent_pbe0": 3.261, "dielectric_dependent_pbe0_with_vibrations": 3.203}, "cations": {"La": {"anions_around": 5.615, "median_bond_angstrom": 2.488}, "Y": {"anions_around": 5.367, "median_bond_angstrom": 2.283}}, "largest_force_left_ev_angstrom": 0.026, "structure_from_learned_potential": {"lattice_angstrom": [[12.046, 0.0, 0.0], [0.0, 12.046, 0.0], [0.0, 0.0, 12.046]], "sites_fractional": [["O", 0.4487, 0.0824, 0.823], ["Y", 0.0221, 0.967, 0.1458], ["N", 0.1797, 0.3668, 0.1423], ["O", 0.16, 0.9999, 0.2565], ["Y", 0.0976, 0.5049, 0.2357], ["Y", 0.9312, 0.0568, 0.5818], ["N", 0.0575, 0.3652, 0.7108], ["Y", 0.6104, 0.3557, 0.2298], ["O", 0.7582, 0.7057, 0.9786], ["O", 0.5398, 0.2341, 0.3622], ["La", 0.1546, 0.195, 0.703], ["O", 0.795, 0.9685, 0.49], ["Y", 0.0928, 0.9365, 0.8785], ["O", 0.261, 0.1931, 0.3508], ["N", 0.9627, 0.5788, 0.1291], ["La", 0.585, 0.6428, 0.0837], ["La", 0.9544, 0.754, 0.5469], ["Y", 0.4576, 0.4214, 0.6738], ["N", 0.3633, 0.587, 0.6951], ["Y", 0.59, 0.3775, 0.9507], ["O", 0.421, 0.8339, 0.7686], ["O", 0.9493, 0.1394, 0.752], ["Y", 0.164, 0.1933, 0.2036], ["La", 0.7686, 0.865, 0.0884], ["N", 0.4244, 0.6947, 0.4638], ["O", 0.067, 0.7896, 0.7818], ["O", 0.6847, 0.7076, 0.2457], ["O", 0.5985, 0.5166, 0.6018], ["N", 0.4883, 0.283, 0.0863], ["Y", 0.5728, 0.6112, 0.3752], ["Y", 0.3813, 0.1893, 0.9535], ["N", 0.9835, 0.1525, 0.1669], ["La", 0.3072, 0.8642, 0.1495], ["N", 0.1468, 0.8658, 0.0357], ["N", 0.2228, 0.6302, 0.1669], ["N", 0.728, 0.1924, 0.2206], ["Y", 0.8418, 0.5676, 0.2828], ["O", 0.1856, 0.5654, 0.9179], ["O", 0.972, 0.4671, 0.3629], ["Y", 0.8645, 0.1187, 0.3108], ["Y", 0.1878, 0.833, 0.6355], ["La", 0.5347, 0.0848, 0.1839], ["La", 0.8279, 0.2396, 0.0652], ["N", 0.0676, 0.1627, 0.5179], ["O", 0.5606, 0.2659, 0.5945], ["N", 0.7342, 0.2147, 0.8704], ["Y", 0.6462, 0.112, 0.4524], ["O", 0.4051, 0.9554, 0.2792], ["Y", 0.2893, 0.5846, 0.515], ["Y", 0.6951, 0.3632, 0.5127], ["O", 0.8691, 0.9362, 0.2438], ["O", 0.93, 0.3667, 0.9508], ["O", 0.6314, 0.7853, 0.4878], ["O", 0.8704, 0.7071, 0.3925], ["O", 0.3103, 0.9185, 0.525], ["O", 0.4553, 0.7778, 0.0151], ["O", 0.866, 0.9187, 0.7055], ["Y", 0.8694, 0.7741, 0.8314], ["La", 0.3532, 0.4735, 0.1264], ["O", 0.0597, 0.9145, 0.5337], ["O", 0.6522, 0.9895, 0.7871], ["O", 0.6204, 0.9761, 0.3331], ["La", 0.9809, 0.3398, 0.5104], ["O", 0.7157, 0.4657, 0.8526], ["O", 0.7202, 0.7356, 0.7114], ["Y", 0.8175, 0.0449, 0.8446], ["O", 0.2067, 0.988, 0.7422], ["La", 0.1194, 0.3755, 0.9578], ["Y", 0.6959, 0.899, 0.6334], ["O", 0.3514, 0.4124, 0.5267], ["Y", 0.191, 0.044, 0.4387], ["O", 0.5444, 0.0033, 0.5691], ["O", 0.8253, 0.4115, 0.6254], ["Y", 0.4677, 0.8834, 0.4269], ["Y", 0.8447, 0.5331, 0.9797], ["N", 0.9079, 0.9297, 0.9646], ["Y", 0.8787, 0.3177, 0.7812], ["N", 0.5084, 0.5277, 0.2254], ["Y", 0.102, 0.68, 0.0419], ["O", 0.7, 0.4699, 0.3647], ["O", 0.7178, 0.4346, 0.0905], ["O", 0.3137, 0.1496, 0.5859], ["O", 0.3968, 0.0261, 0.0422], ["N", 0.81, 0.2088, 0.4848], ["Y", 0.3866, 0.2535, 0.4586], ["La", 0.0913, 0.5604, 0.7385], ["Y", 0.5918, 0.1719, 0.7542], ["La", 0.3534, 0.6645, 0.8806], ["O", 0.48, 0.3081, 0.8221], ["La", 0.5117, 0.7046, 0.6401], ["Y", 0.507, 0.933, 0.9185], ["O", 0.6335, 0.9783, 0.0425], ["N", 0.1239, 0.6654, 0.5684], ["O", 0.2109, 0.219, 0.9047], ["Y", 0.3824, 0.0059, 0.6724], ["Y", 0.7543, 0.5558, 0.7113], ["O", 0.47, 0.5316, 0.9654], ["Y", 0.7487, 0.8457, 0.3602], ["N", 0.9121, 0.5979, 0.8069]]}, "structure_after_r2scan": {"lattice_angstrom": [[12.185, 0.009, 0.524], [0.009, 11.685, 0.139], [0.524, 0.139, 12.239]], "sites_fractional": [["O", 0.4479, 0.0789, 0.8294], ["Y", 0.0342, 0.9994, 0.1326], ["N", 0.1816, 0.3789, 0.2054], ["O", 0.1714, 0.0095, 0.2303], ["Y", 0.1047, 0.5349, 0.2636], ["Y", 0.9456, 0.0337, 0.5491], ["N", 0.0698, 0.3715, 0.6815], ["Y", 0.6183, 0.3481, 0.2281], ["O", 0.8138, 0.7237, 0.9791], ["O", 0.5293, 0.221, 0.3521], ["La", 0.158, 0.2062, 0.7364], ["O", 0.7888, 0.9844, 0.4813], ["Y", 0.0814, 0.9322, 0.8782], ["O", 0.2748, 0.1578, 0.3872], ["N", 0.9711, 0.555, 0.1369], ["La", 0.5914, 0.6477, 0.0612], ["La", 0.9438, 0.6233, 0.5351], ["Y", 0.4298, 0.3996, 0.6819], ["N", 0.342, 0.5742, 0.6994], ["Y", 0.592, 0.3733, 0.9522], ["O", 0.4368, 0.8327, 0.7714], ["O", 0.9492, 0.1581, 0.6923], ["Y", 0.1468, 0.2014, 0.2733], ["La", 0.7893, 0.888, 0.0808], ["N", 0.4326, 0.6878, 0.4669], ["O", 0.0585, 0.7768, 0.791], ["O", 0.7025, 0.7118, 0.237], ["O", 0.5833, 0.5006, 0.6452], ["N", 0.4872, 0.2805, 0.0892], ["Y", 0.5699, 0.619, 0.3498], ["Y", 0.3788, 0.1889, 0.9613], ["N", 0.997, 0.1903, 0.1503], ["La", 0.3, 0.8576, 0.14], ["N", 0.1384, 0.8686, 0.0292], ["N", 0.2203, 0.6515, 0.1598], ["N", 0.7226, 0.1801, 0.2068], ["Y", 0.8386, 0.5728, 0.2793], ["O", 0.1777, 0.5604, 0.9281], ["O", 0.9636, 0.4929, 0.3923], ["Y", 0.8702, 0.1406, 0.3044], ["Y", 0.1643, 0.8282, 0.6292], ["La", 0.5318, 0.0785, 0.1872], ["La", 0.8226, 0.218, 0.0451], ["N", 0.024, 0.155, 0.412], ["O", 0.5602, 0.2592, 0.5846], ["N", 0.7327, 0.2462, 0.8416], ["Y", 0.644, 0.119, 0.4464], ["O", 0.3748, 0.9233, 0.3019], ["Y", 0.2946, 0.5761, 0.519], ["Y", 0.6892, 0.3824, 0.519], ["O", 0.8811, 0.9518, 0.2356], ["O", 0.9378, 0.3644, 0.939], ["O", 0.6364, 0.7855, 0.4927], ["O", 0.8718, 0.7082, 0.3901], ["O", 0.3149, 0.9157, 0.5419], ["O", 0.4536, 0.7735, 0.0087], ["O", 0.8658, 0.9205, 0.693], ["Y", 0.8737, 0.7581, 0.8081], ["La", 0.3623, 0.461, 0.1391], ["O", 0.0795, 0.9183, 0.515], ["O", 0.6604, 0.9998, 0.7814], ["O", 0.6121, 0.9686, 0.3328], ["La", 0.9692, 0.318, 0.5045], ["O", 0.6793, 0.5392, 0.9133], ["O", 0.719, 0.7285, 0.7117], ["Y", 0.827, 0.0659, 0.8101], ["O", 0.1952, 0.9901, 0.7417], ["La", 0.094, 0.3513, 0.0378], ["Y", 0.6962, 0.898, 0.6308], ["O", 0.3718, 0.4108, 0.5127], ["Y", 0.2196, 0.9856, 0.3992], ["O", 0.5396, 0.0059, 0.5734], ["O", 0.8224, 0.44, 0.6156], ["Y", 0.4729, 0.8801, 0.437], ["Y", 0.85, 0.5275, 0.9868], ["N", 0.9145, 0.0019, 0.9563], ["Y", 0.8984, 0.3484, 0.7662], ["N", 0.5175, 0.5335, 0.2079], ["Y", 0.0962, 0.6784, 0.0449], ["O", 0.6878, 0.4761, 0.3603], ["O", 0.7301, 0.4093, 0.0845], ["O", 0.3332, 0.194, 0.6509], ["O", 0.4043, 0.0232, 0.048], ["N", 0.7918, 0.2374, 0.4603], ["Y", 0.3927, 0.2374, 0.4775], ["La", 0.1099, 0.5511, 0.7523], ["Y", 0.5895, 0.1765, 0.7473], ["La", 0.3495, 0.6563, 0.8906], ["O", 0.4827, 0.308, 0.8324], ["La", 0.5058, 0.6907, 0.6385], ["Y", 0.5155, 0.9325, 0.9177], ["O", 0.6321, 0.9644, 0.0427], ["N", 0.1246, 0.6517, 0.5671], ["O", 0.2126, 0.2388, 0.918], ["Y", 0.3768, 0.0012, 0.6882], ["Y", 0.7239, 0.5488, 0.7421], ["O", 0.4571, 0.5277, 0.9726], ["Y", 0.7588, 0.8502, 0.3592], ["N", 0.9005, 0.5676, 0.793]]}, "run_times": ["r²SCAN and HSE06 on the channel's crystal in our DFT code (4 atoms): 11 s on 16 vCPUs (Intel Xeon).", "melt, quench and vibrations of the glass with PET-MAD, 6 runs (99 atoms): 1,028 to 2,848 s each on 4 vCPUs (AMD EPYC, Intel Xeon).", "r²SCAN relaxation of the glass in our DFT code, 6 runs (99 atoms): 327 to 787 s each on 16 vCPUs (AMD EPYC, Intel Xeon).", "levels of the glass in our DFT code, once with HSE06 and twice with dielectric-dependent PBE0, 6 runs (99 atoms): 274 to 554 s each on 16 vCPUs (AMD EPYC, Intel Xeon).", "melt and quench of the insulator on the channel with PET-MAD, 10 runs (275 atoms): 1,090 to 7,419 s each on 16 vCPUs (AMD EPYC).", "r²SCAN relaxation of the stack in our DFT code, 10 runs (365 atoms): 474 to 1,886 s each on 16 vCPUs (AMD EPYC, Intel Xeon)."]}